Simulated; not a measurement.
{"formula": "NaTbP4O12", "space_group": "P2_1/c", "property": "refractive index and optical absorption", "method": {"name": "r²SCAN by independent particles, moved to HSE06's gap, without excitons, local fields, phonons or spin–orbit coupling", "program": "our DFT code", "known_error": "We have no test with 4f electrons held in the core, and in our tests on 54 other crystals with direct gaps over 1.2 eV, it missed the refractive index measured below the gap by 3% on average."}, "notes": ["The 4f electrons of Tb are held in the core, so every transition from or to them is missing, and the real crystal can absorb light below these onsets.", "The onsets share the error of HSE06's gap. In our tests on 19 crystals other than halides to which it gave over 6 eV, HSE06 missed the measured gap, mostly an edge of absorption, by 0.65 eV on average, and was usually too narrow.", "The remaining notes are on the crystal's structure and ground state.", "Tb is calculated as trivalent, with its 4f electrons held in the core, so their moment and levels are left out. Its PAW file is pslibrary's, regenerated with an added f projector that was set by agreement with VASP.", "Tb's filled 4f level can really lie above the anions' bands, and narrow the gap greatly.", "The gap in r²SCAN is usually too narrow, unless a real 4f level lies inside it."], "structure": {"cell": {"a": 7.167, "b": 13.027, "c": 12.026, "beta": 125.93}, "sites": [["Na", "4e", 0.0624, 0.2226, 0.0627], ["Tb", "4e", 0.4632, 0.2187, 0.9767], ["P", "4e", 0.0058, 0.6028, 0.2565], ["P", "4e", 0.1126, 0.6151, 0.7362], ["P", "4e", 0.3441, 0.6288, 0.1963], ["P", "4e", 0.4316, 0.0911, 0.7005], ["O", "4e", 0.074, 0.5126, 0.7909], ["O", "4e", 0.0943, 0.6269, 0.1649], ["O", "4e", 0.0989, 0.3517, 0.3979], ["O", "4e", 0.1931, 0.6101, 0.4068], ["O", "4e", 0.2041, 0.1669, 0.2961], ["O", "4e", 0.22, 0.8109, 0.3519], ["O", "4e", 0.2936, 0.5807, 0.7065], ["O", "4e", 0.3297, 0.712, 0.1065], ["O", "4e", 0.346, 0.163, 0.5835], ["O", "4e", 0.3519, 0.5216, 0.1347], ["O", "4e", 0.3633, 0.1111, 0.794], ["O", "4e", 0.4757, 0.1328, 0.153]], "relaxed_in": "r²SCAN", "starting_structure": "a measured one from the Crystallography Open Database"}, "values": {"refractive_index_at_long_wavelengths": 1.6, "electronic_permittivity": 2.56, "refractive_index_at_589_nm": 1.61, "refractive_index_at_589_nm_by_polarisation": {"along b": 1.6, "along a": 1.6, "perpendicular to the ab plane": 1.63}, "birefringence_at_long_wavelengths": 0.031, "birefringence_at_589_nm": 0.032, "abbe_number": 80, "onset_of_direct_absorption_at_1_per_μm_eV": 8.26, "onset_above_band_gap_eV": 0.55, "onset_of_direct_absorption_at_10_per_μm_eV": 8.68, "direct_absorption_at_589_nm_per_μm": 0, "efficiency_of_an_ideal_solar_cell_0.5_μm_thick_by_direct_absorption_percent": 0.0}, "ground_state": {"method": "r²SCAN", "program": "our DFT code", "energy_above_hull_meV_per_atom": 0, "magnetic_order_without_4f_moments": "none"}, "notes_on_the_results": {"notes": ["Every transition is moved up by 1.18 eV, which makes the least direct gap 7.71 eV, as in HSE06. That is also its band gap.", "The transition across r²SCAN's least direct gap, at Γ, is weak: its Kane energy 2|p|²/m is 0.02 eV, as a mean over polarisations. That is summed over the 2 transitions within about 0.03 eV of the lowest. The first transition at that point whose mean Kane energy is 1 eV or more lies 1.14 eV higher.", "Direct absorption that is under 1 per μm, but can still matter in a thick piece, begins at the least direct gap of 7.71 eV.", "Some polarisation reaches 1 per μm at 8.13 eV, and at 8.35 eV all of them do, a spread of 0.23 eV. The first polarisation lies at 49° from a and the last at 26° from c, 77° apart.", "Up to 15 eV, the mean ε₂, smoothed by 0.1 eV, has a peak of 3.4 at 11.6 eV."]}, "run_times": {"this_property": ["Our DFT code, HSE06 single point with band energies (72 atoms, 8 k-points, bands at 5 k-points): 11 min on 32 vCPUs (Intel Xeon).", "Our DFT code, r²SCAN single point with independent-particle optics (72 atoms, 24 k-points, 471 bands, k·p interpolation between the k-points): 2.1 min on 16 vCPUs (AMD EPYC).", "Our DFT code, r²SCAN single point with independent-particle optics (72 atoms, 24 k-points, 1 k-point for the optics, 171 empty bands): 57 s on 16 vCPUs (AMD EPYC).", "Together these used 6.6 vCPU-hours."]}}